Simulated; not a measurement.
{"formula": "Ca2PtAl4Ge2", "space_group": "I4/mmm", "property": "plasma frequency and Fermi velocity", "method": {"name": "r²SCAN", "program": "The DFT code and BoltzTraP2 26.3.1", "known_error": "In our tests on 28 metals, its plasma frequencies missed the measured ones by 13% in the median and were mostly too high, most of all in the magnets Fe and FeSn, at 1.7 and 2.6 times the measured."}, "notes": ["BoltzTraP2 interpolated the bands from 5152 irreducible k-points. The sums over the Fermi surface are at 300 K, without spin–orbit coupling. The plasma frequency is Drude's, unscreened. All electrons are taken to have one mean free path λ, which isn't calculated. Correlations that make electrons heavier are left out."], "structure": {"cell": {"a": 4.245, "c": 19.912}, "sites": [["Ca", "4e", 0, 0, 0.1871], ["Pt", "2a", 0, 0, 0], ["Al", "8g", 0, 0.5, 0.0689], ["Ge", "4e", 0, 0, 0.3453]], "relaxed_in": "r²SCAN", "starting_structure": "a calculated one, made by putting other elements into a structure from the Materials Project or the Crystallography Open Database and relaxing it with the learned potential PET-OMat"}, "values": {"plasma_frequency_eV": 1.54, "rms_fermi_velocity_1e5_m_per_s": 2.99, "resistivity_times_mean_free_path_1e-16_ohm_m2": 81.1, "lowest_plasma_frequency_eV": 1.02, "highest_plasma_frequency_eV": 1.75, "resistivity_times_mean_free_path_along_best_axis_1e-16_ohm_m2": 67.2, "resistivity_times_mean_free_path_along_worst_axis_1e-16_ohm_m2": 138}, "ground_state": {"method": "r²SCAN", "program": "dft", "energy_above_hull_meV_per_atom": 0, "magnetic_order": "none"}, "notes_on_the_results": {"notes": ["The plasma frequency is 1.75 eV in the ab plane and 1.02 along c, with a root mean square of 1.54. On their own k-mesh, these sums have 0.20 states per eV and atom at the Fermi level.", "The resistivity times λ is 67.2 × 10⁻¹⁶ Ω m² in the ab plane and 138 along c, with a harmonic mean of 81.1."]}, "run_times": {"this_property": ["r²SCAN single point with band energies (9 atoms, 243 k-points, bands at 60 k-points): 14 s on 4 vCPUs (AMD EPYC).", "r²SCAN single point with band energies, 12 runs (9 atoms, 243 k-points): from 11 s (bands at 119 k-points) to 29 s (bands at 1,717 k-points) on 16 vCPUs (AMD EPYC), summing to 3.6 min.", "BoltzTraP2, band interpolation and Boltzmann transport, 5 runs (9 atoms): from 3 s (4 bands, 60 irreducible k-points) to 30 s (5 bands, 1,872 irreducible k-points) on 4 vCPUs (AMD EPYC), summing to 48 s.", "BoltzTraP2, band interpolation and Boltzmann transport (9 atoms, 5 bands, 5,152 irreducible k-points): 1.9 min on 32 vCPUs (AMD EPYC).", "Together these used 2.0 vCPU-hours."]}}